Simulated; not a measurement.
{"formula": "Al2W3O12", "space_group": "Pbcn", "property": "relaxed structure and ground state", "method": {"name": "r²SCAN+rVV10", "program": "dft", "spin_orbit_shift_from": {"band gap": "r²SCAN+rVV10+SOC", "formation energy": "r²SCAN+rVV10+SOC"}, "in_general": "The crystal is relaxed with density functional theory in a plane-wave PAW code, using r²SCAN+rVV10, with spin. That is r²SCAN, a meta-GGA functional, with the nonlocal rVV10 term for dispersion forces. DFT starts from a learned potential's guess (PET-MAD or PET-OMat) where that lies near the starting structure, and from the starting structure too where the guess goes far. A few collinear magnetic orders are tried wherever a moment survives, and the relaxation keeps the starting symmetry unless such an order lowers it. All this is at 0 K, for perfectly ordered crystals, without zero-point energy, spin–orbit coupling or a Hubbard U."}, "values": {"volume_Å3_per_atom": 15.1, "density_g_per_cm3": 5.16, "formation_energy_eV_per_atom": -2.595, "cohesive_energy_eV_per_atom": 6.53, "band_gap_eV": 5.04, "least_direct_gap_eV": 5.09, "formation_energy_with_spin_orbit_eV_per_atom": -2.587, "band_gap_with_spin_orbit_eV": 5.01, "magnetic_order": "none"}, "structure": {"cell": {"a": 12.472, "b": 9.04, "c": 9.106}, "sites": [["Al", "8d", 0.1205, 0.2503, 0.036], ["W", "4c", 0, 0.522, 0.25], ["W", "8d", 0.1452, 0.0989, 0.3768], ["O", "8d", 0.0192, 0.1772, 0.4203], ["O", "8d", 0.06, 0.3679, 0.8877], ["O", "8d", 0.0998, 0.4068, 0.1718], ["O", "8d", 0.1398, 0.0952, 0.9024], ["O", "8d", 0.1754, 0.1328, 0.1895], ["O", "8d", 0.2436, 0.1779, 0.4925]], "relaxed_in": "r²SCAN+rVV10", "starting_structure": "a calculated one from the Materials Project", "before_relaxation": {"space_group": "Pbcn", "cell": {"a": 12.608, "b": 9.087, "c": 9.165}, "sites": [["Al", "8d", 0.1197, 0.2502, 0.035], ["W", "4c", 0, 0.524, 0.25], ["W", "8d", 0.1449, 0.1025, 0.3806], ["O", "8d", 0.02, 0.1808, 0.4262], ["O", "8d", 0.0644, 0.365, 0.8827], ["O", "8d", 0.0966, 0.4091, 0.1653], ["O", "8d", 0.14, 0.0914, 0.9075], ["O", "8d", 0.1708, 0.1366, 0.1924], ["O", "8d", 0.2445, 0.1818, 0.4933]]}}, "notes_on_the_results": {"notes": ["Relaxed Al₂W₃O₁₂: space group Pbcn, 68 atoms in the primitive cell, 15.10 Å³ per atom, 5.16 g/cm³", "Neighbours: Al has 6 O at 1.86 to 1.91 Å [AlO₆ octahedron]. W1 and W2 have 4 O at 1.77 Å [WO₄ tetrahedron]. O1, O2, O3, O4, O5 and O6 have 1 W at 1.77 Å and 1 Al at 1.86 to 1.91 Å (W–O–Al 137 to 179°). The shortest Al–W distance is 3.41 Å.", "Formation energy: −2.595 eV per atom, from fcc Al (space group Fm-3m), bcc W (space group Im-3m) and O₂ molecules.", "Magnetism: no moments survive from a start with parallel spins.", "Band gap (r²SCAN+rVV10): 5.04 eV, indirect, from Γ to a point near k = (0, 0.42, 0). At their nearest, the two edges' k-points lie 0.29 Å⁻¹ apart. The least direct gap is 5.09 eV, at a point near k = (0, 0.17, 0). Here k is in the reciprocal axes of the conventional cell.", "Band gap in r²SCAN+rVV10, with spin–orbit coupling: 5.01 eV, against 5.04 eV without it. With it the least direct gap is 5.05 eV.", "In r²SCAN+rVV10 the coupling raises the formation energy by 0.008 eV per atom, to −2.587."]}, "run_times": {"this_calculation": ["The learned potential PET-MAD, first guess at the structure, which DFT may not use (68 atoms): 32 s on 4 vCPUs (AMD EPYC).", "r²SCAN+rVV10 single point, 3 runs (68 atoms): from 8 s (8 k-points) to 25 s (36 k-points) on 16 vCPUs (AMD EPYC), summing to 55 s.", "r²SCAN+rVV10 relaxation (68 atoms, 8 k-points, 5 steps): 25 s on 16 vCPUs (AMD EPYC).", "r²SCAN+rVV10 single point with band energies, 3 runs (68 atoms, 12 k-points): from 16 s (bands at 7 k-points) to 48 s (bands at 48 k-points) on 16 vCPUs (AMD EPYC), summing to 83 s.", "r²SCAN+rVV10+SOC single point with band energies (68 atoms, 8 k-points, bands at 15 k-points): 1.8 min on 16 vCPUs (AMD EPYC).", "Together these used 74 vCPU-minutes."]}}